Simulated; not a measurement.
{"series": "Na on Mo's site in different crystals", "what_changes": "the host, in order of its band gap", "about": "These values are gathered from the members' own records, and the series may have further members that aren't given here. A pair of members is compared in the methods that have both. The methods disagree on it if two put it in opposite orders, each by more than any stated margin, and it's otherwise too close to tell if one is within that margin. Signs are counted likewise. A percentage is null where the mean size is within the margin. Agreement between methods doesn't show that they're right.", "quantities": [{"quantity": "the acceptor level, at which it turns negative, in eV above the valence-band top", "methods_and_checks": ["Each member is one guest atom in a supercell at one k-point, corrected for the cell's size, and usually by a larger cell in r²SCAN, which in narrow gaps has four. With VASP its structures were searched for in PBEsol and relaxed in r²SCAN, with rVV10 where that is named. The hybrids HSE06 and DD-RSH-CAM, in our DFT code, start mainly from those and from each other's, and r²SCAN's levels are set against HSE06's band edges, so the three aren't independent. Spin–orbit coupling is left out. Where an element has several sites, members may be on different ones. A value that isn't settled is left out, and the members' own records have further doubts. On 104 measured levels r²SCAN was 14% of the gap off on average, which passed our mark. It missed on 3d metals on a site and in Ge. On 105 measured levels HSE06 was 13% of the gap off on average, which passed our mark. It missed on 3d metals on a site, on interstitials and in Ge. On 98 measured levels DD-RSH-CAM was 16% of the gap off on average, which passed our mark. It missed on 3d metals on a site, on interstitials, in Ge, on single acceptors, on interstitial hydrogen and on 3d metals. The tests of the method as it's run here weren't blind: the calculation, and our rules for which values count, were refined after results on those cases had been seen, though nothing was fitted to them. In earlier blind tests against measurement, all three passed our mark on hydrogen and missed it on single donors, and r²SCAN passed it on 3d metals and missed it on single acceptors. A level in the gap is never negative, so the tally of signs says nothing here."], "members": [{"member": "MoTe2 (P6_3/mmc)", "note": "It isn't settled in DD-RSH-CAM.", "r²SCAN+rVV10": 0.41, "HSE06": 0.3}, {"member": "MoSe2 (P6_3/mmc)", "note": "At a charge of +1 the larger supercell gave no usable energy for its lowest state.", "r²SCAN+rVV10": 0.34, "HSE06": 0.24, "DD-RSH-CAM": 0.25}, {"member": "MoS2 (P6_3/mmc)", "r²SCAN+rVV10": 0.23, "HSE06": 0.06, "DD-RSH-CAM": 0.08}, {"member": "MoS2 (R3m)", "r²SCAN+rVV10": 0.21, "HSE06": 0.05, "DD-RSH-CAM": 0.07}], "agreement": {"margin": 0.05, "all methods": {"on_each_member's_sign": {"agree": 3, "disagree": 0, "too_close_to_tell": 1}, "on_each_pair's_order": {"agree": 5, "disagree": 0, "too_close_to_tell": 1}}, "HSE06 against r²SCAN+rVV10": {"on_each_member's_sign": {"agree": 3, "disagree": 0, "too_close_to_tell": 1}, "on_each_pair's_order": {"agree": 5, "disagree": 0, "too_close_to_tell": 1}, "mean_difference": -0.135, "mean_absolute_difference_as_percent_of_the_mean_size": 45.4, "mean_absolute_difference_in_changes_between_members_as_percent_of_their_mean_size": 36.6}, "DD-RSH-CAM against r²SCAN+rVV10": {"on_each_member's_sign": {"agree": 3, "disagree": 0}, "on_each_pair's_order": {"agree": 2, "disagree": 0, "too_close_to_tell": 1}, "mean_difference": -0.127, "mean_absolute_difference_as_percent_of_the_mean_size": 48.7, "mean_absolute_difference_in_changes_between_members_as_percent_of_their_mean_size": 46.2}}}, {"quantity": "formation energy from the elements at 0 K, with the Fermi level in mid-gap, in eV", "methods_and_checks": ["The guest comes from its element at 0 K, and any atom that it replaces returns to its own, so no compound limits their chemical potentials. The Fermi level is in the middle of HSE06's gap, and each method has its own lowest charge there. The elements have r²SCAN's structures and magnetic orders in each method, but for weak moments and moves worth under 0.05 eV, and any change that r²SCAN found in a larger supercell is added in each. Unless it's noted otherwise, the r²SCAN and rev-vdW-DF2 values are VASP's, shifted by our DFT code's difference from it on single points in r²SCAN. The HSE06 value comes from the same code and supercells as its levels, with no dispersion forces. The rev-vdW-DF2 value comes from single points in VASP on r²SCAN's structures and spins, at each charge within 0.5 eV of the lowest in r²SCAN. HSE06's and rev-vdW-DF2's formation energies haven't been checked against measurements."], "members": [{"member": "MoTe2 (P6_3/mmc)", "note": "The charge in mid-gap is −1 in r²SCAN+rVV10, −2 in HSE06, −2 in rev-vdW-DF2. HSE06's value rests on elemental Mo, and a hybrid is poorly suited to a metal with partly filled d bands.", "r²SCAN+rVV10": 2.89, "HSE06": 3.09, "rev-vdW-DF2": 2.95}, {"member": "MoSe2 (P6_3/mmc)", "note": "HSE06's value rests on elemental Mo, and a hybrid is poorly suited to a metal with partly filled d bands. At a charge of +1 the larger supercell gave no usable energy for its lowest state.", "r²SCAN+rVV10": 4.07, "HSE06": 4.55, "rev-vdW-DF2": 4.13}, {"member": "MoS2 (P6_3/mmc)", "note": "The charge in mid-gap is −1 in r²SCAN+rVV10, −2 in HSE06, −1 in rev-vdW-DF2. HSE06's value rests on elemental Mo, and a hybrid is poorly suited to a metal with partly filled d bands.", "r²SCAN+rVV10": 5.03, "HSE06": 5.57, "rev-vdW-DF2": 5.04}, {"member": "MoS2 (R3m)", "note": "The charge in mid-gap is −1 in r²SCAN+rVV10, −2 in HSE06, −2 in rev-vdW-DF2. HSE06's value rests on elemental Mo, and a hybrid is poorly suited to a metal with partly filled d bands.", "r²SCAN+rVV10": 5.12, "HSE06": 5.6, "rev-vdW-DF2": 5.14}], "agreement": {"margin": 0.1, "all methods": {"on_each_member's_sign": {"agree": 4, "disagree": 0}, "on_each_pair's_order": {"agree": 5, "disagree": 0, "too_close_to_tell": 1}}, "HSE06 against r²SCAN+rVV10": {"on_each_member's_sign": {"agree": 4, "disagree": 0}, "on_each_pair's_order": {"agree": 5, "disagree": 0, "too_close_to_tell": 1}, "mean_difference": 0.425, "mean_absolute_difference_as_percent_of_the_mean_size": 9.9, "mean_absolute_difference_in_changes_between_members_as_percent_of_their_mean_size": 13.3}, "rev-vdW-DF2 against r²SCAN+rVV10": {"on_each_member's_sign": {"agree": 4, "disagree": 0}, "on_each_pair's_order": {"agree": 5, "disagree": 0, "too_close_to_tell": 1}, "mean_difference": 0.0375, "mean_absolute_difference_as_percent_of_the_mean_size": 0.9, "mean_absolute_difference_in_changes_between_members_as_percent_of_their_mean_size": 2.5}}}]}